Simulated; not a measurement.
{"formula": "Bi2ZnB2O7", "space_group": "Pba2", "property": "the elastic constants, and the bulk, shear and Young's moduli, in a hybrid", "method": {"name": "small strains in a hybrid, starting from the crystal as relaxed in HSEsol", "program": "dft", "run_in": "HSEsol", "as_run": ["The DFT code strained the relaxed crystal in HSEsol. Its stresses are corrected for a coarse k-mesh by runs of r²SCAN."], "in_general": "The crystal is strained slightly along each independent direction, in the hybrid that relaxed it and its own magnetic order. Each cell's atoms are relaxed on a coarse k-mesh, and r²SCAN's change of stress on a fine one corrects for that, except in a magnetic or correlated insulator, or where a strain nearly closes r²SCAN's gap. The moduli are Hill's means at 0 K. The DFT code relaxes the crystal and each strained cell's atoms, and gives the stresses. Our own scripts combine them and fit the constants."}, "notes": ["The DFT code strained the relaxed crystal in HSEsol. Its stresses are corrected for a coarse k-mesh by runs of r²SCAN."], "values": {"bulk_modulus_in_GPa": 107, "shear_modulus_in_GPa": 52, "Young's_modulus_in_GPa": 135}, "structure": {"cell": {"a": 10.737, "b": 10.93, "c": 4.857}, "sites": [["Bi", "4c", 0.0155, 0.187, 0.0032], ["Bi", "4c", 0.1797, 0.5331, 0], ["Zn", "4c", 0.2413, 0.2596, 0.5116], ["B", "4c", 0.0149, 0.6274, 0.4562], ["B", "4c", 0.1163, 0.981, 0.4997], ["O", "2a", 0, 0, 0.6241], ["O", "2b", 0, 0.5, 0.3676], ["O", "4c", 0.0218, 0.6425, 0.7531], ["O", "4c", 0.0867, 0.2984, 0.3309], ["O", "4c", 0.1303, 0.6725, 0.3131], ["O", "4c", 0.1357, 0.0251, 0.2443], ["O", "4c", 0.1984, 0.9155, 0.6477], ["O", "4c", 0.1991, 0.1732, 0.8427]], "relaxed_in": "HSEsol", "starting_structure": "a measured one from the Crystallography Open Database"}, "notes_on_the_results": {"notes": ["Elastic constants in GPa (atoms relaxed under strains of about 1%, x along a and y in the plane of a and b): C₁₁ = 181, C₁₂ = 66.5, C₁₃ = 73.4, C₂₂ = 141, C₂₃ = 90.6, C₃₃ = 187, C₄₄ = 61.9, C₅₅ = 60.9, C₆₆ = 51.2.", "A polycrystal, by Hill's mean: bulk modulus 107 GPa, shear modulus 52.2 GPa, Young's modulus 135 GPa, Poisson's ratio 0.29.", "Held at the hybrid's lattice and not its own, and with its atoms relaxed, r²SCAN gives a bulk modulus of 120 GPa and a shear modulus of 50.5 GPa."]}, "run_times": {"this_calculation": ["r²SCAN relaxation in a fixed cell for the elastic constants, 7 runs (48 atoms, 32 k-points): from 69 s (7 steps) to 3.9 min (8 steps) on 16 vCPUs, summing to 15 min.", "HSEsol relaxation in a fixed cell for the elastic constants, 6 runs (48 atoms, 4 k-points): from 8.6 min (9 steps) to 18 min (10 steps) on 16 vCPUs, summing to 72 min.", "r²SCAN single point for the elastic constants, 6 runs (48 atoms, 4 k-points): 11 to 12 s each on 4 vCPUs (AMD EPYC), summing to 67 s.", "r²SCAN single point for the elastic constants, 6 runs (48 atoms, 32 k-points): 17 to 39 s each on 16 vCPUs, summing to 2.4 min.", "Together these used 24 vCPU-hours."]}}